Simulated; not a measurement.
{"formula": "AlSe", "space_group": "P6_3/mmc", "property": "lattice thermal conductivity", "of": {"temperature_K": 600}, "method": {"name": "the phonons' Boltzmann equation with three-phonon, four-phonon and isotope scattering, and wave-like tunnelling between branches, on forces from r²SCAN+rVV10", "program": "The DFT code, phono3py 4.13 and FourPhonon 1.3, with our own scripts for the force constants", "known_error": "In our test of r²SCAN+rVV10 near 300 K on 14 crystals of layers or chains, and none of molecules, it was typically a factor of 1.4 from the measured value, and mostly too high."}, "notes": ["The conductivity is a mean over directions, for the perfect lattice as it is at 0 K, whether or not that survives to this temperature.", "The force constants were fitted to the forces in 78 randomly displaced supercells, with Born charges found by perturbation theory with r²SCAN.", "Across weak bonds the value is the least sure: in three layered crystals, other random supercells moved it by 11 to 24%, and the ratio of the best direction to the worst by up to 37%.", "The strongest bonds set the cubic forces' share, which says little of a loosely held atom.", "The carriers' medians are weighted by the heat that each mode carries, and that of the free path needn't be the product of the other two. These medians follow whichever modes still carry the heat, so more scattering can raise them.", "The carriers' speed along a direction is only its part that way, and the figures that name no direction are of the mean.", "Branches are counted from the lowest at each wavevector.", "The phonons' mesh has 1,445 wavevectors, and a listed mode's share of the heat is that of all its equivalent wavevectors together. The modes nearest Γ also stand for the longer waves that the mesh misses, so their shares, and those of the lowest frequencies, depend on the mesh. The four-phonon rates are sampled at random, so the lifetime and share of a mode that is scattered mostly that way can be far off.", "Tunnelling between branches is in the conductivity, and is left out of the shares of the heat and of the medians.", "The grains' walls are taken to scatter every phonon. The values by axis within one grain include tunnelling.", "Wavevectors q are in the reciprocal axes of the conventional cell.", "The remaining notes are on the crystal's structure and ground state.", "The gap in r²SCAN+rVV10 is typically 20 to 30% too narrow, by our tests."], "values": {"conductivity_W_per_m_K": 11, "conductivity_by_axis_W_per_m_K": {"a": 16, "b": 16, "c": 0.97}, "isotopically_pure_conductivity_W_per_m_K": 11, "conductivity_in_100_nm_grains_W_per_m_K": 6.8, "conductivity_by_axis_within_one_100_nm_grain_W_per_m_K": {"a": 9.9, "b": 9.9, "c": 0.59}, "frequency_below_which_heat_is_carried_in_100_nm_grains_cm-1": {"50%": 82, "90%": 119}, "percent_of_heat_by_the_lowest_three_branches_in_100_nm_grains": 30, "lattice_thermal_diffusivity_mm2_per_s": 6.7, "isochoric_heat_capacity_MJ_per_m3_K": 1.61, "heat_carriers": {"median_free_path_nm": 45, "median_speed_km_per_s": 2.4, "median_lifetime_ps": 17, "percent_of_heat_capacity_that_carries_half_the_heat": 3.8}, "heat_carriers_along_the_best_direction": {"median_speed_km_per_s": 2.1, "median_lifetime_ps": 17, "percent_of_heat_capacity_that_carries_half_the_heat": 2.5}, "heat_carriers_along_the_worst_direction": {"median_speed_km_per_s": 1.4, "median_lifetime_ps": 26, "percent_of_heat_capacity_that_carries_half_the_heat": 0.26}, "frequency_below_which_heat_is_carried_cm-1": {"50%": 69, "90%": 113}, "percent_of_heat_by_frequency_cm-1": {"0 to 20": 5, "20 to 40": 20, "40 to 60": 16, "60 to 80": 20, "80 to 100": 16, "100 to 120": 17, "120 to 140": 4, "over 140": 3}, "percent_of_heat_by_branch": {"1": 10, "2": 12, "3": 13, "4": 15, "5": 15, "6": 11, "7 to 24": 25}, "modes_that_carry_the_most_heat": [{"branch": 2, "at": "q = (1/17, 0, 0)", "equivalent_wavevectors": 6, "frequency_cm-1": 19, "speed_km_per_s": 3.1, "lifetime_ps": 190, "percent_of_heat": 3.0}, {"branch": 2, "at": "q = (1/17, 0, 1/5)", "equivalent_wavevectors": 12, "frequency_cm-1": 20, "speed_km_per_s": 3.0, "lifetime_ps": 120, "percent_of_heat": 2.8}, {"branch": 4, "at": "q = (1/17, 0, 1/5)", "equivalent_wavevectors": 12, "frequency_cm-1": 32, "speed_km_per_s": 4.9, "lifetime_ps": 39, "percent_of_heat": 2.5}, {"branch": 4, "at": "q = (1/17, 0, 0)", "equivalent_wavevectors": 6, "frequency_cm-1": 32, "speed_km_per_s": 5.1, "lifetime_ps": 58, "percent_of_heat": 2.4}, {"branch": 5, "at": "q = (1/17, 1/17, 1/5)", "equivalent_wavevectors": 12, "frequency_cm-1": 53, "speed_km_per_s": 4.4, "lifetime_ps": 38, "percent_of_heat": 1.6}, {"branch": 5, "at": "q = (1/17, 0, 2/5)", "equivalent_wavevectors": 12, "frequency_cm-1": 35, "speed_km_per_s": 4.5, "lifetime_ps": 30, "percent_of_heat": 1.4}, {"branch": 5, "at": "q = (1/17, 1/17, 2/5)", "equivalent_wavevectors": 12, "frequency_cm-1": 54, "speed_km_per_s": 4.2, "lifetime_ps": 30, "percent_of_heat": 1.1}, {"branch": 1, "at": "q = (1/17, 0, 2/5)", "equivalent_wavevectors": 12, "frequency_cm-1": 23, "speed_km_per_s": 2.7, "lifetime_ps": 55, "percent_of_heat": 0.9}], "heat_capacity_weighted_anharmonic_linewidth_percent_of_frequency": 1.5, "cubic_forces_at_classical_thermal_displacements_percent_of_harmonic": 23, "four_phonon_percent_of_heat_carrying_phonons_scattering": 21, "tunnelling_percent_of_conductivity": 1}, "structure": {"cell": {"a": 3.746, "c": 16.481}, "sites": [["Al", "4f", "1/3", "2/3", 0.1718], ["Se", "4f", "1/3", "2/3", 0.6023]], "relaxed_in": "r²SCAN+rVV10", "starting_structure": "a calculated one from the Alexandria database"}, "ground_state": {"method": "r²SCAN+rVV10", "program": "dft", "energy_above_hull_meV_per_atom": 11, "magnetic_order": "none"}, "notes_on_the_results": {"notes": ["The conductivity would be 34% higher without four-phonon scattering, and 11% lower in the relaxation-time approximation.", "Our own correction for the longest sound waves, which phono3py's mesh samples poorly, gives 6% of the conductivity.", "By the fitted force constants, the lowest optical mode at Γ is 21 cm⁻¹, moving the atoms mostly perpendicular to c, with 74% of its kinetic energy on Se and 26% on Al; and the lowest mode of the waves that double the cell, at A, is 15 cm⁻¹, moving the atoms mostly perpendicular to c, with 74% of its kinetic energy on Se and 26% on Al. Under 40 cm⁻¹ the fit can be off by tens of cm⁻¹, and can hide a weak instability. A mode can be low because its atoms are heavy, so these shares needn't show which atom is held most loosely.", "A separate calculation of its harmonic spectrum, by frozen waves, found no imaginary mode at its own wavevectors."]}, "run_times": {"this_property": ["Drawing of randomly displaced supercells: 1 s on 4 vCPUs (Intel Xeon).", "r²SCAN+rVV10 single point, 66 runs: from 6 s (40 atoms, 5 k-points) to 22 s (40 atoms, 24 k-points) on 16 vCPUs, summing to 11 min.", "r²SCAN+rVV10 single point, 16 runs (24 atoms): from 13 s (9 k-points) to 20 s (10 k-points) on 4 vCPUs (AMD EPYC), summing to 4.5 min.", "r²SCAN DFPT permittivity and Born charges with their ground state (8 atoms, 98 k-points, further k-points of its own for the field's response): 42 s on 4 vCPUs (AMD EPYC).", "phono3py and FourPhonon, phonon Boltzmann transport with three-phonon scattering and randomly sampled four-phonon processes, after a fit of force constants to given forces (8 atoms, 1,445 three-phonon q-points): 3.6 min on 16 vCPUs (AMD EPYC).", "Together these used 4.1 vCPU-hours."]}}